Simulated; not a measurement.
{"formula": "PdPt7Bi2As2", "space_group": "I4/mmm", "property": "band gap", "method": {"name": "HSE06, without phonons or spin–orbit coupling", "program": "dft", "known_error": "In our tests HSE06 closed several narrow gaps, of up to 0.3 eV, and an optical one of 0.75 eV. A zero can also be false where the real crystal has a lower symmetry."}, "structure": {"cell": {"a": 3.946, "c": 30.204}, "sites": [["Pd", "2a", 0, 0, 0], ["Pt", "2b", 0, 0, 0.5], ["Pt", "4e", 0, 0, 0.3038], ["Pt", "8g", 0, 0.5, 0.0673], ["Bi", "4e", 0, 0, 0.2111], ["As", "4e", 0, 0, 0.3841]], "relaxed_in": "r²SCAN", "starting_structure": "a calculated one from the Alexandria database"}, "values": {"band_gap_eV": 0.0, "band_gap_with_spin_orbit_eV": null}, "ground_state": {"method": "r²SCAN", "program": "dft", "energy_above_hull_meV_per_atom": 10, "band_gap_eV": 0.0, "band_gap_with_spin_orbit_eV": 0.0, "magnetic_order": "none"}, "notes_on_the_results": {"notes": ["HSE06 with spin–orbit coupling wasn't run, since so plain a metal would have no gap with it either."]}, "run_times": {"this_property": ["HSE06 single point with band energies (12 atoms, 81 k-points, bands at 12 k-points): 44 s on 16 vCPUs (AMD EPYC)."]}}